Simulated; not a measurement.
{"formula": "RbNa2BO3", "space_group": "Pmmn", "property": "elastic stiffness", "method": {"name": "r²SCAN, from the stresses under strains of about 1% with the atoms relaxed, at 0 K", "program": "dft", "known_error": "In our tests of r²SCAN on semiconductors and insulators without moments, the bulk modulus was typically 6% from the measured one (167 crystals), and the shear modulus 4%, mostly too high (57)."}, "notes": ["The constants are the independent ones, in Voigt's notation, with x along a and y in the plane of a and b.", "The first three moduli are a polycrystal's, as Hill's means of Reuss's and Voigt's bounds, and they give the sound speeds and the Debye temperature. The hydrostatic bulk modulus is a single crystal's, in the limit of zero pressure. The minimum conductivity is Cahill's estimate of what vibrations alone would carry in the same solid fully disordered, at high temperature, and isn't the crystal's.", "An elastically stable crystal can still have unstable vibrations.", "The remaining notes are on the crystal's structure and ground state.", "The gap in r²SCAN is typically 20 to 30% too narrow, by our tests."], "caution": "Some of these results are doubtful; see the notes after them.", "values": {"bulk_modulus_GPa": 54.4, "shear_modulus_GPa": 22.3, "young_modulus_GPa": 58.8, "poisson_ratio": 0.32, "elastically_stable": true, "elastic_constants_GPa": {"C11": 147, "C12": 29.7, "C13": 8.1, "C22": 87.5, "C23": 36.0, "C33": 110, "C44": 18.0, "C55": 14.2, "C66": 10.0}, "density_g_per_cm3": 3.32, "hydrostatic_bulk_modulus_GPa": 54.1, "bulk_modulus_bounds_GPa": [54.1, 54.8], "shear_modulus_bounds_GPa": [18.0, 26.5], "universal_anisotropy_index": 2.4, "bulk_over_shear_modulus": 2.44, "young_moduli_along_x_y_z_GPa": [137, 70.8, 95.4], "linear_compressibilities_along_x_y_z_per_TPa": [5.0, 7.11, 6.38], "longitudinal_sound_speed_km_per_s": 5.04, "transverse_sound_speed_km_per_s": 2.59, "mean_sound_speed_km_per_s": 2.9, "debye_temperature_K": 362, "minimum_lattice_thermal_conductivity_W_per_m_K": 1.0}, "structure": {"origin_choice": 2, "cell": {"a": 5.668, "b": 6.084, "c": 5.526}, "sites": [["Rb", "2a", 0.25, 0.25, 0.1104], ["Na", "4e", 0.25, 0.5187, 0.6343], ["B", "2b", 0.25, 0.75, 0.2133], ["O", "2b", 0.25, 0.75, 0.9639], ["O", "4f", 0.5398, 0.25, 0.655]], "relaxed_in": "r²SCAN", "starting_structure": "a measured one from the Crystallography Open Database"}, "ground_state": {"method": "r²SCAN", "program": "dft", "energy_above_hull_meV_per_atom": 0, "magnetic_order": "none"}, "notes_on_the_results": {"notes": ["The crystal is so anisotropic that its polycrystal's shear modulus, and what follows from that, is only a rough guide."]}, "run_times": {"this_property": ["r²SCAN relaxation in a fixed cell for the elastic constants, 7 runs (14 atoms, 96 k-points): from 8 s (4 steps) to 13 s (5 steps) on 16 vCPUs (AMD EPYC), summing to 78 s."]}}